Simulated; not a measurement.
{"formula": "Na3PS4", "space_group": "P-42_1c", "property": "relaxed structure and ground state", "method": {"name": "vdW-DF-cx", "program": "VASP 6.6.1", "in_general": "The crystal is relaxed with density functional theory in VASP, a plane-wave PAW code, using vdW-DF-cx, a nonlocal van der Waals functional, with spin. DFT starts from a learned potential's guess (PET-MAD or PET-OMat) where that lies near the starting structure, and from the starting structure too where the guess goes far. A few collinear magnetic orders are tried wherever a moment survives, and the relaxation keeps the starting symmetry unless such an order lowers it. All this is at 0 K, for perfectly ordered crystals, without zero-point energy, spin–orbit coupling or a Hubbard U. VASP gives the energies, forces and stresses, and our own optimiser moves the atoms and the cell, with the stress corrected for the finite cutoff."}, "structure": {"cell": {"a": 6.926, "c": 7.062}, "sites": [["Na", "2a", 0, 0, 0], ["Na", "4d", 0, 0.5, 0.0732], ["P", "2b", 0, 0, 0.5], ["S", "8e", 0.1539, 0.1912, 0.3325]], "relaxed_in": "vdW-DF-cx", "starting_structure": "a measured one from the Crystallography Open Database", "before_relaxation": {"space_group": "P-42_1c", "cell": {"a": 6.959, "c": 7.083}, "sites": [["Na", "2a", 0, 0, 0], ["Na", "4d", 0, 0.5, 0.0719], ["P", "2b", 0, 0, 0.5], ["S", "8e", 0.1545, 0.1859, 0.3339]]}}, "values": {"volume_Å3_per_atom": 21.17, "density_g_per_cm3": 2.24, "formation_energy_eV_per_atom": -0.938, "band_gap_eV": 2.18, "least_direct_gap_eV": 2.18, "magnetic_order": "none"}, "measured": ["Measured at 300 K: a = 6.959 Å and c = 7.083 Å (Nishimura et al., Journal of Materials Chemistry A, 2017; COD 7229732). The relaxed volume is 1.2% smaller. In the measured cell, the relaxed fractional coordinates put every atom within 0.04 Å of its measured place."], "notes_on_the_results": {"notes": ["Relaxed Na₃PS₄: space group P-42_1c, 16 atoms in the primitive cell, 21.17 Å³ per atom, 2.24 g/cm³", "Neighbours: Na1 has 8 S (4 at 2.90 and 4 at 3.42 Å) [NaS₈ triangular dodecahedron]. Na2 has 6 S (2 at 2.82, 2 at 2.93 and 2 at 3.01 Å). P has 4 S at 2.07 Å. S has 1 P at 2.07 Å and 5 Na (4 at 2.82 to 3.01 and 1 at 3.42 Å). The shortest Na–Na distance is 3.50 Å and Na–P 3.50 Å.", "Formation energy: −0.938 eV per atom, from bcc Na (space group Im-3m), black P (space group Cmce; measured enthalpies usually start from red P or else from white P, which lies higher) and orthorhombic S₈ (space group Fddd).", "Magnetism: no moments survive from a start with parallel spins.", "Band gap (vdW-DF-cx): 2.18 eV, direct, at Γ."]}, "run_times": {"this_calculation": ["VASP, vdW-DF-cx single point, 2 runs (16 atoms): 47 s (54 k-points) and 54 s (3×3×3 k-mesh, spin-polarised, light settings) on 32 vCPUs (AMD EPYC).", "The learned potential PET-OMat, finite-difference Hessian to precondition DFT's relaxation (16 atoms): 9 s on 4 vCPUs (AMD EPYC).", "VASP, vdW-DF-cx relaxation (16 atoms, 3×3×3 k-mesh, 3 steps): 66 s on 32 vCPUs (AMD EPYC).", "VASP, vdW-DF-cx single point with band energies (16 atoms, 36 k-points, bands at 45 k-points): 69 s on 32 vCPUs (AMD EPYC).", "Together these used 2.1 vCPU-hours."]}}